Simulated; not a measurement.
{"formula": "LiCa3OsO6", "space_group": "R-3c", "property": "surface energy and band edges", "of": {"face": "(1 0 -1 1)", "terminations": ["Ca, with O at 0.17 Å beneath it as cut", "O, with LiCa at 0.26 Å beneath it as cut"]}, "method": {"name": "r²SCAN on a slab", "program": "dft"}, "notes": ["The cut breaks 24.2 Ca–O (2.31 to 2.75 Å), 4.8 Li–O (2.22 Å) and 2.4 Os–O (1.96 Å) bonds per nm², for the two new faces together.", "The slab's two sides differ, so its energy and stress are their means, and any pair of numbers is in the order of the terminations.", "The slab is bare and stoichiometric. A learned potential (PET-OMat) chose its cut.", "The values leave out spin–orbit coupling.", "The remaining notes are on the crystal's structure and ground state.", "With spin–orbit coupling a gap in r²SCAN is usually too narrow, so it needn't be nearer the real one than the gap without.", "The magnetic orders were compared without spin–orbit coupling, which is strong on Os, and can change which is lowest.", "r²SCAN can choose the wrong magnetic order, or give one to a crystal that really has none."], "caution": "Some of these results are doubtful; see the notes after them.", "structure": {"cell": {"a": 9.254, "c": 10.748}, "sites": [["Li", "6a", 0, 0, 0.25], ["Ca", "18e", 0.3542, 0, 0.25], ["Os", "6b", 0, 0, 0], ["O", "36f", 0.0288, 0.1847, 0.3937]], "relaxed_in": "r²SCAN", "starting_structure": "a measured one from the Crystallography Open Database", "slab": {"atoms": 66, "thickness_A": 19.3, "surface_cell": {"a": 6.43, "b": 6.43, "gamma": 92.0}}}, "values": {"mean_surface_energy_J_per_m2": null, "ionisation_energy_eV": null, "electron_affinity_eV": null}, "ground_state": {"method": "r²SCAN", "program": "dft", "energy_above_hull_meV_per_atom": 0, "magnetic_order": "antiferromagnetic"}, "notes_on_the_results": {"notes": ["As cut, the slab has an electric field inside, from a polar cut or from charge that passes between its sides, and it wasn't relaxed. Another termination of this face needn't have one. Such a field tilts a slab's levels, and makes its energy depend on its thickness. So its figures are unreliable, and none is given as a value.", "The remaining notes are on the crystal's structure and ground state.", "Without a U, the gap in r²SCAN of a compound with moments on an open d shell can be several times too narrow."], "on_the_method": {"known_error": "None applies, since it gives no value."}}, "run_times": {"this_property": ["The learned potential PET-OMat, first guess at the structure, which DFT may not use (22 atoms): 9 s on 4 vCPUs (AMD EPYC).", "The learned potential PET-OMat, screening and relaxations of candidate slabs, 4 runs: from 68 s (at most 96 atoms, 1 face) to 7.1 min (at most 96 atoms, 9 faces) on 16 vCPUs, summing to 15 min.", "r²SCAN relaxation in a fixed cell, 6 runs (spin-polarised, cell with vacuum): from 45 s (110 atoms, 6 k-points, 4 steps) to 4.0 min (132 atoms, 4 k-points, 10 steps) on 16 vCPUs (AMD EPYC), summing to 10 min.", "r²SCAN single point, 16 runs (spin-polarised): from 7 s (22 atoms, 4×4×4 k-mesh) to 8.1 min (66 atoms, 81 k-points, cell with vacuum) on 16 vCPUs (AMD EPYC), summing to 27 min.", "r²SCAN single point with band energies, 3 runs (spin-polarised, cell with vacuum): from 3.0 min (110 atoms, 12 k-points, bands at 17 k-points) to 7.4 min (132 atoms, 9 k-points, bands at 17 k-points) on 16 vCPUs (AMD EPYC), summing to 14 min.", "r²SCAN single point with band energies (22 atoms, 32 k-points, bands at 1 k-point, spin-polarised): 14 s on 4 vCPUs (AMD EPYC).", "HSE06 single point (22 atoms, 32 k-points, spin-polarised): 20 s on 16 vCPUs (AMD EPYC).", "HSE06 single point, 3 runs (4 k-points, spin-polarised, cell with vacuum): from 1.9 min (66 atoms) to 5.0 min (88 atoms) on 16 vCPUs (AMD EPYC), summing to 9.5 min.", "Together these used 20 vCPU-hours.", "These runs were for 4 cuts of its faces together."]}}